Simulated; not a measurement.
{"series": "Capture at the levels of F_C–v_C in 4H-SiC", "what_changes": "the charge", "about": "These values are gathered from the members' own records, and the series may have further members that aren't given here. A pair of members is compared in the methods that have both. The methods disagree on it if two put it in opposite orders, each by more than any stated margin, and it's otherwise too close to tell if one is within that margin. Signs are counted likewise. A percentage is null where the mean size is within the margin. Agreement between methods doesn't show that they're right.", "quantities": [{"quantity": "the level above the valence band, in eV", "methods_and_checks": ["DFT, in supercells of 120 to 224 sites, with the screened hybrid HSE06, r²SCAN with 1/ε∞ of exact exchange (DD-r²SCAN), the middle-range hybrid HISS and plain r²SCAN. Each has its own band edges and its own curves, along the line between the two charges' minima. A small v is a vacancy. HSE06's levels passed their lab check, missing 55 measured ones, mostly in Si, Ge and GaN, by 0.13 eV on average (10% of the gap), while HISS's and r²SCAN's failed it. HSE06's differences within a host missed by 0.14 eV, nearly their own mean size, its only three in oxides were about 0.4 eV too shallow, and no gate oxide or silicon nitride was checked."], "members": [{"member": "(+3/+2)", "note": "It lies on the quasi-cubic site of C and the quasi-cubic site of C. Its own record has further notes.", "HSE06": 0.94, "DD-r²SCAN": 1.01, "HISS": 1.25, "r²SCAN": 0.5}, {"member": "(0/-1)", "note": "It lies on the quasi-cubic site of C and the quasi-cubic site of C. Its own record has further notes.", "HSE06": 2.2, "DD-r²SCAN": 2.41, "HISS": 2.65, "r²SCAN": 1.84}], "agreement": {"margin": 0.03, "all methods": {"on_each_member's_sign": {"disagree": 0}, "on_each_pair's_order": {"disagree": 0}}, "DD-r²SCAN against HSE06": {"on_each_member's_sign": {"disagree": 0}, "on_each_pair's_order": {"disagree": 0}, "mean_difference": 0.14, "mean_absolute_difference_as_percent_of_the_mean_size": 8.9, "mean_absolute_difference_in_changes_between_members_as_percent_of_their_mean_size": 11.1}, "HISS against HSE06": {"on_each_member's_sign": {"disagree": 0}, "on_each_pair's_order": {"disagree": 0}, "mean_difference": 0.38, "mean_absolute_difference_as_percent_of_the_mean_size": 24.2, "mean_absolute_difference_in_changes_between_members_as_percent_of_their_mean_size": 11.1}, "r²SCAN against HSE06": {"on_each_member's_sign": {"disagree": 0}, "on_each_pair's_order": {"disagree": 0}, "mean_difference": -0.4, "mean_absolute_difference_as_percent_of_the_mean_size": 25.5, "mean_absolute_difference_in_changes_between_members_as_percent_of_their_mean_size": 6.3}}}, {"quantity": "the mean of the two charges' relaxation energies, in eV", "methods_and_checks": ["DFT, in supercells of 120 to 224 sites, with the screened hybrid HSE06, r²SCAN with 1/ε∞ of exact exchange (DD-r²SCAN), the middle-range hybrid HISS and plain r²SCAN. Each has its own band edges and its own curves, along the line between the two charges' minima. A small v is a vacancy. These missed their lab check: 20 in HSE06, mostly in GaN, were too large by 0.17 eV on average (53% of their mean), as an offset and not a factor, though changes within a host were good to 28%."], "members": [{"member": "(+3/+2)", "note": "It lies on the quasi-cubic site of C and the quasi-cubic site of C. Its own record has further notes.", "HSE06": 0.57, "DD-r²SCAN": 0.57, "HISS": 0.63, "r²SCAN": 0.52}, {"member": "(0/-1)", "note": "It lies on the quasi-cubic site of C and the quasi-cubic site of C. Its own record has further notes.", "HSE06": 0.62, "DD-r²SCAN": 0.67, "HISS": 0.74, "r²SCAN": 0.59}], "agreement": {"margin": 0.03, "all methods": {"on_each_member's_sign": {"disagree": 0}, "on_each_pair's_order": {"disagree": 0}}, "DD-r²SCAN against HSE06": {"on_each_member's_sign": {"disagree": 0}, "on_each_pair's_order": {"disagree": 0}, "mean_difference": 0.025, "mean_absolute_difference_as_percent_of_the_mean_size": 4.2, "mean_absolute_difference_in_changes_between_members_as_percent_of_their_mean_size": 100.0}, "HISS against HSE06": {"on_each_member's_sign": {"disagree": 0}, "on_each_pair's_order": {"disagree": 0}, "mean_difference": 0.09, "mean_absolute_difference_as_percent_of_the_mean_size": 15.1, "mean_absolute_difference_in_changes_between_members_as_percent_of_their_mean_size": 120.0}, "r²SCAN against HSE06": {"on_each_member's_sign": {"disagree": 0}, "on_each_pair's_order": {"disagree": 0}, "mean_difference": -0.04, "mean_absolute_difference_as_percent_of_the_mean_size": 6.7, "mean_absolute_difference_in_changes_between_members_as_percent_of_their_mean_size": 40.0}}}, {"quantity": "the classical barrier to capturing an electron, in eV, where the level is in the gap and the curves give one under 2.5", "methods_and_checks": ["DFT, in supercells of 120 to 224 sites, with the screened hybrid HSE06, r²SCAN with 1/ε∞ of exact exchange (DD-r²SCAN), the middle-range hybrid HISS and plain r²SCAN. Each has its own band edges and its own curves, along the line between the two charges' minima. A small v is a vacancy. These missed their lab check: half of 16 in HSE06 were 0.12 to 2.3 eV where the measured activation energy is under 0.09, so a high one doesn't show that the real capture is slow."], "members": [{"member": "(+3/+2)", "note": "It lies on the quasi-cubic site of C and the quasi-cubic site of C. Its own record has further notes. HSE06's, DD-r²SCAN's, HISS's and r²SCAN's rest on an extended curve."}, {"member": "(0/-1)", "note": "It lies on the quasi-cubic site of C and the quasi-cubic site of C. Its own record has further notes. HSE06's is not found, as the level stops moving."}]}, {"quantity": "the classical barrier to capturing a hole, in eV, where the level is in the gap and the curves give one under 2.5", "methods_and_checks": ["DFT, in supercells of 120 to 224 sites, with the screened hybrid HSE06, r²SCAN with 1/ε∞ of exact exchange (DD-r²SCAN), the middle-range hybrid HISS and plain r²SCAN. Each has its own band edges and its own curves, along the line between the two charges' minima. A small v is a vacancy. These missed their lab check: half of 16 in HSE06 were 0.12 to 2.3 eV where the measured activation energy is under 0.09, so a high one doesn't show that the real capture is slow."], "members": [{"member": "(+3/+2)", "note": "It lies on the quasi-cubic site of C and the quasi-cubic site of C. Its own record has further notes.", "HSE06": 0.09, "r²SCAN": 0.0}, {"member": "(0/-1)", "note": "It lies on the quasi-cubic site of C and the quasi-cubic site of C. Its own record has further notes. HSE06's is 0.3 to 0.6, by where the extension begins. r²SCAN's rests on an extended curve."}]}]}